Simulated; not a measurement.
{"material": "amorphous Al₈₀La₂₀ oxide", "family": "amorphous high-κ oxides", "design": {"base": "Al", "second": "La", "second_percent": 20, "third": null, "third_percent": 0, "fourth": null, "fourth_percent": 0, "nitrogen": 0}, "nominal_atomic_percent": {"Al": 32.0, "La": 8.0, "O": 60.0}, "method": "One cell of this glass, which learned potentials quenched from the melt and DFT then relaxed. One cell's values scatter about the glass's. Springs kept the hot anions from pairing. So fast a quench leaves more disorder than a real glass has, and the composition may really crystallise or unmix. VASP then calculated the cells in r²SCAN+rVV10 at one k-point, without spin. A cell counts as relaxed if no force is over 0.15 eV/Å. A learned potential proposes how the ions follow a strain or a field, and directions in which it slides are pinned. That can leave one cell's modulus a fifth too high. The moduli are Voigt's averages, an upper bound. Neighbours are counted within 1.32 times the cation's usual distance to its three nearest anions, and their means are over the cations. The mean bond length averages each kind of bond's median. The formation energy is from the elements' crystals and molecules, whose runs had their own cutoff and k-meshes, with no correction. ε∞ and the Born charges are plain r²SCAN's. The spectrum is VASP's r²SCAN+U, with a U of 3 eV on La's 4f shell, in Dudarev's form. It is of independent electrons on a 2×2×2 mesh, with the empty bands raised by HSE06's shift from r²SCAN+U's levels. Tauc's line is fitted where α is 30,000 to 200,000 per cm, and no gap is given where it ends well below the cells' lowest transitions. The index is at 633 nm, from ε∞ in a finite field, with that spectrum's dispersion.", "check_against_measurements": {"summary": "Against measurements on dense films and bulk glasses of oxides and oxynitrides, this method's mean error, and its root-mean-square error in a change, were: density 1% low and 5% (45 cases); Young's modulus 18% low and 21% (29 cases); index 1% high and 3% (34 cases); dielectric constant κ 3% low and 37% (76 cases); Tauc gap 13% low and 23% (31 cases, and 1 with no value). Over amorphous materials of all sorts, they were 1% high and 2% for 50 bond lengths, and 1% high and 13% for 53 coordination numbers. No formation energy or thermal conductivity was compared. Those cases had no U on La, so the Tauc gap and the index with it haven't been compared with measurements.", "properties": {"density": {"bar": "met", "least_change_taken_as_resolved": "12%"}, "Young's modulus": {"bar": "missed, with an error in a change of 21% (23% among films), against a bar of 11% and 64% for predicting no change", "least_change_taken_as_resolved": "26%"}, "refractive index": {"bar": "missed, with an error in a change of 4.1% among films, against a bar of 3.5% and 19% for predicting no change", "least_change_taken_as_resolved": "7%"}, "dielectric constant κ": {"bar": "missed, with an error in a change of 37% (45% among films), against a bar of 15% and 90% for predicting no change", "least_change_taken_as_resolved": "57%"}, "Tauc gap": {"bar": "missed, with an error in a change of 23%, against a bar of 9% and 39% for predicting no change", "least_change_taken_as_resolved": "26%"}, "mean bond length": {"bar": "missed, with an error in a change of 2.7% among films, against a bar of 2% and 22% for predicting no change", "least_change_taken_as_resolved": "4%"}, "mean coordination number": {"bar": "missed, with an error in a change of 13% (15% among films), against a bar of 10% and 69% for predicting no change", "least_change_taken_as_resolved": "17%"}}}, "atoms_in_the_cell": {"Al": 32, "La": 8, "O": 60}, "density_g_per_cm3": 4.002, "youngs_modulus_gpa": 110.32, "mean_coordination": 5.0, "mean_bond_length_angstrom": 2.014, "formation_energy_ev_per_atom": -3.34, "static_dielectric_constant": 12.009, "refractive_index": 1.772, "tauc_gap_ev": 5.827, "bulk_modulus_gpa": 98.693, "shear_modulus_gpa": 41.988, "electronic_dielectric_constant": 3.083, "hse06_gap_between_levels_at_gamma_ev": 5.13, "failures": [], "structure_from_the_learned_potential": {"cubic_cell_side_angstrom": 10.685, "positions_angstrom": {"Al": [[10.169, 9.351, 4.293], [1.147, 0.078, 6.592], [7.907, 8.683, 8.634], [6.093, 1.02, 9.48], [0.889, 10.231, 1.751], [3.706, 5.162, 2.2], [0.947, 6.928, 2.81], [5.234, 2.762, 1.183], [2.802, 6.878, 9.175], [4.677, 5.544, 7.177], [2.206, 5.102, 4.842], [0.558, 2.45, 5.064], [6.13, 6.879, 9.33], [10.197, 9.852, 9.223], [5.865, 1.581, 4.227], [9.806, 2.979, 10.396], [5.997, 4.743, 4.529], [8.572, 3.403, 4.435], [0.14, 6.838, 8.121], [1.518, 4.097, 9.067], [6.157, 6.866, 2.502], [6.231, 9.344, 0.693], [3.548, 8.28, 1.462], [4.033, 3.693, 9.585], [10.293, 4.775, 6.513], [10.558, 5.551, 0.456], [7.441, 4.875, 0.836], [5.457, 10.108, 6.926], [8.816, 7.727, 1.983], [5.315, 9.178, 4.084], [0.911, 8.042, 0.234], [4.019, 0.185, 2.296]], "La": [[2.879, 0.156, 9.488], [7.844, 7.414, 5.769], [8.264, 0.788, 2.114], [3.697, 2.311, 6.364], [8.401, 0.819, 6.81], [7.535, 4.066, 8.251], [1.319, 2.873, 2.192], [2.692, 8.136, 5.805]], "O": [[4.956, 4.038, 8.061], [6.653, 8.46, 9.896], [1.802, 7.448, 7.809], [10.007, 7.314, 0.789], [0.477, 5.375, 2.09], [4.885, 2.17, 10.202], [7.682, 6.337, 1.82], [7.048, 9.363, 7.196], [2.283, 0.601, 1.666], [10.677, 1.343, 6.246], [4.989, 10.611, 8.569], [2.923, 5.124, 9.356], [2.912, 6.655, 1.905], [6.412, 7.837, 3.892], [9.028, 4.612, 0.1], [2.72, 8.237, 10.372], [9.953, 6.488, 6.532], [5.247, 5.457, 3.036], [3.75, 9.224, 3.177], [4.397, 9.968, 0.802], [5.874, 10.649, 3.343], [0.862, 9.488, 5.396], [0.872, 6.541, 9.916], [0.306, 4.916, 8.112], [1.607, 6.672, 4.398], [8.958, 3.683, 6.179], [7.783, 9.106, 1.696], [7.627, 1.914, 4.23], [2.883, 0.142, 6.893], [2.117, 1.913, 4.574], [7.457, 6.877, 8.141], [2.758, 4.323, 3.397], [0.388, 9.776, 0.069], [3.313, 5.477, 6.118], [6.819, 1.911, 8.184], [0.697, 3.866, 10.595], [9.949, 7.769, 3.403], [10.129, 2.861, 3.758], [5.279, 3.187, 4.819], [3.994, 4.033, 0.847], [4.651, 1.845, 2.55], [1.445, 8.523, 1.941], [4.552, 6.877, 8.434], [6.377, 5.369, 10.196], [10.025, 1.83, 0.981], [9.758, 8.191, 8.682], [6.721, 0.384, 0.303], [9.264, 2.663, 8.826], [8.748, 9.619, 5.216], [0.958, 4.113, 5.616], [5.299, 7.771, 1.304], [7.685, 4.834, 4.101], [6.879, 3.304, 1.367], [0.79, 10.484, 8.289], [4.855, 8.927, 5.764], [2.597, 2.689, 8.823], [5.549, 0.842, 5.865], [10.36, 10.489, 2.941], [8.588, 10.362, 8.972], [6.022, 5.658, 6.056]]}}, "structure_relaxed_by_dft": {"cubic_cell_side_angstrom": 10.678, "positions_angstrom": {"Al": [[10.168, 9.343, 4.286], [1.163, 0.087, 6.573], [7.902, 8.684, 8.643], [6.079, 1.02, 9.477], [0.882, 10.238, 1.741], [3.696, 5.158, 2.207], [0.983, 6.917, 2.791], [5.232, 2.759, 1.188], [2.801, 6.869, 9.167], [4.677, 5.547, 7.17], [2.201, 5.098, 4.841], [0.562, 2.441, 5.064], [6.121, 6.881, 9.337], [10.194, 9.853, 9.21], [5.862, 1.579, 4.21], [9.794, 2.97, 10.372], [5.997, 4.743, 4.53], [8.568, 3.407, 4.417], [0.14, 6.835, 8.116], [1.517, 4.084, 9.058], [6.154, 6.857, 2.497], [6.212, 9.339, 0.703], [3.53, 8.277, 1.466], [4.035, 3.698, 9.586], [10.288, 4.768, 6.508], [10.545, 5.547, 0.446], [7.442, 4.869, 0.834], [5.45, 10.102, 6.926], [8.813, 7.721, 1.986], [5.319, 9.172, 4.086], [0.909, 8.037, 0.228], [4.005, 0.186, 2.302]], "La": [[2.863, 0.143, 9.48], [7.84, 7.432, 5.779], [8.256, 0.784, 2.104], [3.713, 2.309, 6.36], [8.396, 0.828, 6.816], [7.511, 4.074, 8.228], [1.298, 2.89, 2.184], [2.695, 8.138, 5.793]], "O": [[4.952, 4.044, 8.06], [6.642, 8.461, 9.899], [1.806, 7.444, 7.797], [10.006, 7.308, 0.793], [0.479, 5.362, 2.079], [4.886, 2.179, 10.197], [7.676, 6.336, 1.807], [7.046, 9.372, 7.207], [2.279, 0.619, 1.666], [10.672, 1.348, 6.254], [4.98, 10.6, 8.571], [2.918, 5.117, 9.357], [2.886, 6.65, 1.922], [6.409, 7.825, 3.89], [9.023, 4.603, 0.093], [2.721, 8.217, 10.371], [9.938, 6.479, 6.533], [5.232, 5.46, 3.047], [3.746, 9.214, 3.186], [4.383, 9.957, 0.81], [5.876, 10.638, 3.336], [0.878, 9.496, 5.373], [0.871, 6.534, 9.903], [0.309, 4.91, 8.103], [1.605, 6.669, 4.397], [8.946, 3.682, 6.164], [7.771, 9.097, 1.696], [7.622, 1.919, 4.2], [2.899, 0.122, 6.901], [2.127, 1.887, 4.607], [7.449, 6.883, 8.144], [2.754, 4.311, 3.401], [0.401, 9.776, 0.058], [3.319, 5.461, 6.109], [6.791, 1.912, 8.173], [0.689, 3.855, 10.581], [9.949, 7.768, 3.396], [10.13, 2.858, 3.756], [5.285, 3.183, 4.817], [3.988, 4.032, 0.855], [4.653, 1.842, 2.554], [1.451, 8.533, 1.933], [4.548, 6.874, 8.427], [6.372, 5.36, 10.188], [10.026, 1.809, 0.957], [9.753, 8.19, 8.678], [6.7, 0.386, 0.312], [9.244, 2.667, 8.798], [8.757, 9.613, 5.231], [0.959, 4.104, 5.609], [5.28, 7.759, 1.307], [7.677, 4.835, 4.079], [6.882, 3.296, 1.365], [0.791, 10.47, 8.264], [4.865, 8.909, 5.768], [2.6, 2.678, 8.823], [5.547, 0.83, 5.845], [10.347, 10.482, 2.936], [8.58, 10.365, 8.98], [6.039, 5.639, 6.067]]}}, "run_times": ["melt and quench on the learned potential PET-MAD-S 1.6 (with VASP's single points, to correct its pressure), 6 runs (100 atoms): 4,714 to 11,483 s each on 4 vCPUs (AMD EPYC, Intel Xeon).", "r²SCAN+rVV10 relaxation in VASP, 6 runs (100 atoms): 334 to 596 s each on 16 vCPUs (AMD EPYC).", "r²SCAN response to a field in VASP, 4 runs (100 atoms): 1,018 to 1,665 s each on 16 vCPUs (AMD EPYC, Intel Xeon).", "r²SCAN+rVV10 force constants in VASP, 4 runs (100 atoms): 538 to 1,005 s each on 16 vCPUs (AMD EPYC, Intel Xeon).", "r²SCAN+rVV10 elastic constants in VASP, 6 runs (100 atoms): 732 to 1,639 s each on 16 vCPUs (AMD EPYC, Intel Xeon).", "HSE06 levels in VASP, 4 runs (100 atoms): 161 to 260 s each on 16 vCPUs (AMD EPYC, Intel Xeon).", "r²SCAN+U levels in VASP, 4 runs (100 atoms): 128 to 161 s each on 4 vCPUs (AMD EPYC).", "r²SCAN+U optical spectrum in VASP, 4 runs (100 atoms): 471 to 675 s each on 16 vCPUs (AMD EPYC)."]}